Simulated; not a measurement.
{"step": "CHCHCH* → C2H2* + CH*", "face": "NiSi(010)", "about": "Part of a network of reactions for the thermal atomic layer deposition of NiSi on itself. The slab was cut from the crystal at rev-vdW-DF2's lattice (a = 5.156, b = 3.364, c = 5.600 Å), and is 6.7 Å thick, with its lowest 40% of atoms held and Ni and Si outermost. In rev-vdW-DF2 its surface energy is 16% above that of the lowest face that was tried, (111), at chemical potentials midway between those of the film's equilibria with its two neighbouring solids. In rev-vdW-DF2's tests of this slab with Cl, CO and an adatom, a finer k-mesh than the energies' moved an energy of adsorption by up to 0.01 eV (0.9%), a wider cell (where the site was the same) by 0.05 eV (3.9%), and more held layers by 0.03 eV (2.3%), where the percentages are of those energies' mean size. Large adsorbates in the wide cell also shift the top atoms sideways, by up to 0.5 Å, which those tests don't cover. ", "method": "Plane-wave PAW DFT in our DFT code. rev-vdW-DF2 made the structures and vibrations, from starts that learned potentials proposed, and r²SCAN+rVV10, optB88-vdW and RPBE are single points on those structures. optB88-vdW is close kin to rev-vdW-DF2, so their agreement shows little, and RPBE has no dispersion, so it binds large fragments too weakly. A star marks what is adsorbed. Each fragment is alone in its cell on a clean face, where a film that grows is crowded and rough. Energies are electronic, with no zero-point energy unless they say so. The slab is Ni40Si40, with its lowest 32 atoms held, in a cell of 1.16 nm² by 22.5 Å, with a dipole correction. Its k-mesh is 2×2 shifted for structures and 3×3 shifted for energies, which are extrapolated from a Gaussian smearing of 0.2 eV. Each energy had a search for lower electronic states. rev-vdW-DF2's also tested for a magnet, and the other methods have spin only where it found one. Wavenumbers are with the slab held still, so by the reduced mass the stretch of a bond to one of its atoms is too low, by up to about half where that atom is much the lighter. Reactants and products are each at their lowest found, and apart, from runs that aren't among those timed here. Atoms count as bonded within 1.22 times the sum of their covalent radii plus 0.1 Å, and hollows of different stacking aren't told apart.", "search": "The learned potential PET-MAD began 18 scans and 40 guesses with the bonds half made, and refined the lowest, which it also tried at 24 other places. Another learned potential climbed from 32 copies of the lowest tops. DFT tried 3 of the lowest paths, and a lower one may exist. Moves between sites and conformers are taken to be faster than the step. One calculator jumped between all these structures, which is the likely cause of any warning on its trajectory's energy.", "known_errors": ["Against 15 barriers of small molecules on Ru, Rh, Ir and NiAl, derived from measurements (three are those of functionals that match molecular beams, one of them RPBE), the mean absolute error was 0.41 eV (46% of the mean size) in rev-vdW-DF2, 0.50 (55%) in r²SCAN+rVV10, 0.35 (39%) in optB88-vdW and 0.16 (18%) in RPBE. On average rev-vdW-DF2 put the 7 from the gas 0.56 eV (77%) too low, the 5 splittings on the surface 0.29 eV (31%) too low and the 3 recombinations 0.28 eV (22%) too high. In rev-vdW-DF2, 29 differences between them of over 0.2 eV (0.87 on average) were 58% off, and 86% had the right sign. So rev-vdW-DF2 missed our pass mark (0.2 eV and 25%, with differences under 50% off and 85% right in sign). RPBE met it. Trends between faces are barely tested. No measured case had a halogen, a precursor or a large ligand, or was on Mo or a silicide.", "A random 162 steps were searched again on PET-MAD alone, about three times as hard and from another seed. In rev-vdW-DF2 its top was over 0.1 eV lower (about 14% of a typical barrier) in 24, and that much higher in 11. Only 10 of the lower ones were converged saddles that lead to the products, and those were at most 0.5 eV lower.", "As a test of the program alone, VASP made r²SCAN+rVV10 single points on the same structures for 1099 steps of smaller fragments without spin. Its barriers differed from our DFT code's by a mean 0.004 eV (0.6% of their mean size), and by at most 0.03."], "outcome": "The top is a saddle that was converged on DFT's forces, with a negative curvature along its mode. DFT relaxations from its two sides gave the structures before and after it. Those could stop at 0.05 eV/Å, so either may be a shelf and no true minimum.", "top_above_the_reactants_eV": {"rev-vdW-DF2": 0.92, "r²SCAN+rVV10": 0.98, "optB88-vdW": 0.94, "RPBE": 0.97, "range": "0.06 eV, 6% of their mean size (0.06 eV without RPBE)"}, "reaction_energy_eV": {"rev-vdW-DF2": -0.1, "r²SCAN+rVV10": -0.22, "optB88-vdW": -0.13, "RPBE": -0.09, "range": "0.13 eV, 96% of their mean size (0.12 eV without RPBE)", "signs": "agree"}, "rates": {"about": "By transition-state theory, at kT/h over the highest in free energy of the top and the two sides, with no tunnelling, diffusion or count of equivalent paths. Where two fragments meet, a constant is per site, and is to be multiplied by both coverages. The adsorbate's atoms vibrate harmonically on a rigid slab, with imaginary modes and those under 50 cm⁻¹ raised to that, which understates the entropy of what is loosely bound.", "°C": [200, 300, 400], "forward": {"rev-vdW-DF2_zero_point_change_to_the_top_eV": -0.07, "rev-vdW-DF2_prefactor_over_the_top_at_300_°C_per_s": "7.1e+12", "log10_rate_constant_per_s": {"rev-vdW-DF2": [3.7, 5.4, 6.5], "r²SCAN+rVV10": [3.1, 4.8, 6.1], "optB88-vdW": [3.5, 5.2, 6.4], "RPBE": [3.2, 4.9, 6.1], "range": [0.6, 0.6, 0.4], "range_without_RPBE": [0.6, 0.6, 0.4]}}, "backward": {"rev-vdW-DF2_zero_point_change_to_the_top_eV": 0.0, "rev-vdW-DF2_prefactor_over_the_top_at_300_°C_per_s": "3.8e+12", "log10_rate_constant_per_s": {"rev-vdW-DF2": [1.7, 3.6, 4.9], "r²SCAN+rVV10": [-0.2, 2.0, 3.6], "optB88-vdW": [1.2, 3.2, 4.6], "RPBE": [1.3, 3.2, 4.6], "range": [1.9, 1.6, 1.3], "range_without_RPBE": [1.9, 1.6, 1.3]}}}, "in_rev-vdW-DF2": {"apart": {"CHCHCH*": "C to 2 Si; C to 1 Ni; C to 1 Ni and 1 Si", "CH*": "C to 1 Ni and 2 Si", "C2H2*": "C to 1 Ni and 1 Si (×2)"}, "along_the_path": {"before": {"eV_against_the_top_on_the_structures_mesh": -0.91, "parting_C1–C3_Å": 1.42, "bonded": "C to 1 Ni and 1 Si (×2); C to 1 Ni"}, "top": {"eV_against_the_top_on_the_structures_mesh": 0.0, "parting_C1–C3_Å": 2.1, "bonded": "C to 1 Ni and 2 Si; C to 2 Ni; C to 1 Ni and 1 Si"}, "after": {"eV_against_the_top_on_the_structures_mesh": -0.08, "parting_C1–C3_Å": 2.55, "bonded": "C to 1 Ni and 2 Si; C to 2 Ni; C to 1 Ni and 1 Si"}}, "at_the_top": {"bonds_to_the_slab_Å": {"C1–Si(s)": [1.92, 1.93], "C1–Ni(s)": [2.12], "C3–Ni(s)": [1.93, 2.17], "C5–Si(s)": [1.85], "C5–Ni(s)": [2.12]}, "own_bonds_Å": {"C1–H2": 1.1, "C3–H4": 1.1, "C3–C5": 1.4, "C5–H6": 1.1}, "bader_charge_e": -2.23, "bader_charges_e": {"C1": -1.38, "H2": 0.06, "C3": -0.22, "H4": 0.05, "C5": -0.81, "H6": 0.06}, "work_function_eV": {"clean": 5.01, "with_it": 4.51}, "d_band_centre_of_the_bonded_atoms_when_clean_eV": -1.77, "largest_move_of_a_slab_atom_Å": 0.24, "wavenumbers_cm-1": "255i 274 336 390 457 501 569 615 740 844 918 945 1057 1193 1253 2985 2994 3023", "structure_Å": "C1 0.00 0.00 1.02; H2 -0.09 -0.13 2.11; C3 1.50 1.40 1.48; H4 1.93 0.98 2.41; C5 1.10 2.74 1.51; H6 1.22 3.31 2.43; Si(s) 0.40 -1.61 0.04; Si(s) -1.39 0.86 0.02; Ni(s) 1.87 0.17 0.05; Ni(s) 2.66 2.58 0.09; Si(s) 0.45 3.57 -0.02"}}, "run_times": ["a search for a fragment's poses with the learned potential PET-MAD (86 atoms): 415 s on 16 vCPUs (AMD EPYC).", "a search for a step's saddles with the learned potential PET-MAD (86 atoms): 1,069 s on 16 vCPUs (Intel Xeon).", "rev-vdW-DF2 search for a saddle and its ends in our DFT code, with the learned potential PET-MAD choosing the steps (86 atoms): 1,034 s on 16 vCPUs (Intel Xeon).", "rev-vdW-DF2 relaxation of a slab in our DFT code (80 atoms): 40 s on 16 vCPUs (Intel Xeon).", "rev-vdW-DF2 single point on a slab in our DFT code, with a search for lower electronic states, 3 runs (80 to 86 atoms): 25 to 288 s each on 16 vCPUs (AMD EPYC, Intel Xeon).", "r²SCAN+rVV10 single point on a slab in our DFT code, with a search for lower electronic states, 2 runs (80 to 86 atoms): 243 to 711 s each on 16 vCPUs (Intel Xeon).", "optB88-vdW single point on a slab in our DFT code, with a search for lower electronic states, 2 runs (80 to 86 atoms): 48 to 75 s each on 16 vCPUs (AMD EPYC, Intel Xeon).", "RPBE single point on a slab in our DFT code, with a search for lower electronic states, 2 runs (80 to 86 atoms): 28 to 29 s each on 16 vCPUs (AMD EPYC).", "searches for saddles and their ends with a learned potential, and not DFT (86 atoms): 36 s on one shared H100.", "rev-vdW-DF2 force constants of an adsorbate by finite differences in our DFT code (86 atoms): 648 s on 16 vCPUs (AMD EPYC)."]}